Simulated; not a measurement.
{"formula": "YZr4Rh5", "space_group": "P4/mmm", "property": "optical response and colour of a metal", "method": {"name": "r²SCAN", "program": "dft", "known_error": "In our tests on 21 metals, its reflectance near 633 nm missed the measured one by 4 percentage points in the median, but by 19 to 28 in copper, TiN and AuAl₂, and in an earlier test by 38 in VN."}, "notes": ["The spectrum is that of independent particles, without local fields or spin–orbit coupling. The free electrons' damping isn't calculated, but taken as 0.1 eV. The transitions between bands are smeared by 0.1 eV, and their lifetimes, which would smooth peaks and dips, are left out.", "A reflectance is a flat surface's at normal incidence, and the colour is that of its mirror reflection in daylight. They and ε are means over polarisations. The film is free-standing and has that mean ε, and the sunlight is AM1.5G. The sphere is far smaller than the wavelength, and a value for a range is a mean over photon energy. The dip is the lowest clear local minimum from 390 to 750 nm, and its place is only rough.", "The lowest plasmon is taken as the first energy at which ε₁ rises through zero with an ε₂ under 2, or under 5 if that zero is sharp. The strongest peak of energy loss can lie far higher. Over 8 eV ε₁ often grazes zero, so the plasmon can be many eV wide, and another zero could have counted. Its energy hasn't been tested against measurement."], "values": {"unscreened_plasma_energy_of_free_electrons_eV": 4.85, "least_unscreened_plasma_energy_over_polarisations_eV": 2.81, "polarisation_of_plasmon_and_onset": "across c", "lowest_plasmon_eV": 11.47, "interband_onset_eV": null, "reflectance_percent": {"450 nm": 36, "550 nm": 42, "633 nm": 49, "650 nm": 50}, "permittivity_at_633_nm": {"ε1": -1.8, "ε2": 12}, "dip_in_reflectance": {"wavelength_nm": 480, "reflectance_percent": 35}, "interband_ε2": {"0.5 eV": 109, "0.75 eV": 44, "1 eV": 25, "1.25 eV": 19, "1.5 eV": 15, "2 eV": 12, "3 eV": 12, "5 eV": 12}, "plasmonic_quality_−ε1/ε2_at_633_nm": 0.15, "colour_CIELAB": {"L*": 71, "a*": 4, "b*": 8, "C*": 9}, "sunlight_absorbed_by_an_opaque_piece_percent": 42, "daylight_through_a_10_nm_film_percent": 39, "width_of_hyperbolic_range_eV": 0.0, "absorption_of_a_small_sphere_in_water_um2_per_um3": {"400 to 700 nm": 17, "700 to 1350 nm": 6.8}, "mean_interband_ε2_from_800_to_2500_nm": 35}, "structure": {"cell": {"a": 3.28, "c": 16.949}, "sites": [["Y", "1a", 0, 0, 0], ["Zr", "2g", 0, 0, 0.2078], ["Zr", "2g", 0, 0, 0.4036], ["Rh", "1d", 0.5, 0.5, 0.5], ["Rh", "2h", 0.5, 0.5, 0.1208], ["Rh", "2h", 0.5, 0.5, 0.3084]], "relaxed_in": "r²SCAN", "starting_structure": "a calculated one from the Alexandria database"}, "ground_state": {"method": "r²SCAN", "program": "dft", "energy_above_hull_meV_per_atom": 45, "magnetic_order": "none"}, "notes_on_the_results": {"notes": ["The free electrons' plasma energy is 4.85 eV (5.6 across c and 2.8 along c). The plasmon is given for light polarised across c, where the crystal conducts best. That polarisation's ε₁ first rises through zero at 2.11 eV, but with an ε₂ of 11 that is too damped to count as a plasmon. The lowest zero that is sharp, or has little loss, is the plasmon at 11.47 eV.", "Up to 8 eV, the mean ε₂ of the transitions between bands has a local peak of 19 at 4.0 eV. For light polarised across c, the ε₂ of the transitions between bands is already over 1 at 0.3 eV, the lowest energy that is looked at, so no onset is given. A clear window, in which it stays under 1 just above the plasmon, is looked for only where the plasmon lies under 5 eV.", "Between 0.5 and 5 eV, a small sphere of it in water absorbs with its most prominent peak at 2.40 eV, where its cross-section for each volume is 21 μm² per μm³ and ε is −0.25 + 9.9i for the polarisation that absorbs most. By 5 eV that cross-section has risen further, to 43. The sphere's plasmon needs ε₁ near −3.5 and a small ε₂.", "From 2.12 eV to 2.41 eV, ε₁ is negative for one polarisation and positive for another, and that is the widest of several such stretches. But to count as hyperbolic it has to be larger in size than ε₂ in both, and no such range is 0.05 eV wide. Within that stretch it comes nearest at 2.32 eV, where ε is 1.8 + 9.8i across c and −0.80 + 12i along c."]}, "run_times": {"this_property": ["r²SCAN single point with independent-particle optics (10 atoms, 507 k-points, 180 bands, k·p interpolation between the k-points): 2.8 min on 4 vCPUs (AMD EPYC)."]}}